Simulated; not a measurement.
{"formula": "YGaI4", "space_group": "C2/m", "property": "relaxed structure and formation energy", "method": {"name": "r²SCAN+rVV10", "program": "our DFT code", "known_error": "On layered crystals in our tests, it missed measured formation enthalpies by 0.08 eV per atom and volumes by 1.9% on average. Its competing phases and elements may have used any of our builds. Put on one zero, their energies agreed within 0.13 meV per atom in nine of ten, but about one magnetic run in fifty ended in another state."}, "notes": ["A learned potential took the relaxation's first steps, and DFT finished it. No distortion of lower symmetry was looked for, except any that an order of spins or orbitals brings, so the crystal may be unstable against one.", "The values with spin–orbit coupling rest on a further run, with no atom moved. All the others leave it out. In our tests on six compounds, our DFT code and VASP differed by 0.01 eV per atom on average in the coupling's effect on the formation energy.", "The hull is built from a list of measured and predicted phases of these elements, in the same method. Most of those were relaxed by a learned potential and then loosely by DFT, which in a few left the potential's cell as it was.", "In our tests the cohesive energies of 22 transition metals missed by 0.4 eV per atom on average, and a compound carries its elements' errors in proportion.", "A label such as I1 counts that element's sites, in the structure's order.", "Our list of phases has no other structure of this formula, so none was compared.", "The gap of a halide in r²SCAN+rVV10 is typically 25 to 35% too narrow, by our tests."], "structure": {"cell": {"a": 15.622, "b": 4.401, "c": 7.963, "beta": 119.02}, "sites": [["Y", "2a", 0, 0, 0], ["Ga", "2d", 0, 0.5, 0.5], ["I", "4i", 0.1258, 0, 0.8157], ["I", "4i", 0.3712, 0, 0.7226]], "relaxed_in": "r²SCAN+rVV10", "before_relaxation": {"source": "a calculated one from the Alexandria database", "space_group": "C2/m", "cell": {"a": 16.974, "b": 4.476, "c": 8.163, "beta": 116.46}, "sites": [["Y", "2a", 0, 0, 0], ["Ga", "2d", 0, 0.5, 0.5], ["I", "4i", 0.1135, 0, 0.8065], ["I", "4i", 0.3849, 0, 0.7422]]}}, "values": {"formation_energy_eV_per_atom": -1.153, "energy_above_hull_meV_per_atom": 54, "cohesive_energy_eV_per_atom": 3.35, "band_gap_eV": 1.37, "gap_is_direct": false, "least_direct_gap_eV": 1.38, "density_g_per_cm3": 4.62, "volume_Å3_per_atom": 39.9, "magnetic_order": "none", "formation_energy_with_spin_orbit_eV_per_atom": -1.136, "band_gap_with_spin_orbit_eV": 1.3, "least_direct_gap_with_spin_orbit_eV": 1.32, "dimensions_of_bonding": 2, "is_polar": false, "nearest_neighbours_Å": {"Y–I": 2.97, "Ga–I": 3.2}, "neighbours": {"Y": "6 I (2 at 2.97 and 4 at 3.08 Å) [YI₆ octahedron]", "Ga": "6 I (4 at 3.20 and 2 at 3.26 Å) [GaI₆ octahedron, angles 83 to 97°]", "I1": "1 Y at 2.97 Å and 2 Ga at 3.20 Å", "I2": "2 Y at 3.08 Å and 1 Ga at 3.26 Å"}, "lowest_mixture_of_other_formulas": [{"formula": "YI3", "space_group": "R-3", "share_of_atoms": 0.667, "formation_energy_eV_per_atom": -1.624, "structure_is_from": "the Materials Project"}, {"formula": "GaI2", "space_group": "C2/m", "share_of_atoms": 0.25, "formation_energy_eV_per_atom": -0.499, "structure_is_by_analogy": true}, {"formula": "Ga", "share_of_atoms": 0.083}], "energy_above_that_mixture_meV_per_atom": 54}, "notes_on_the_results": {"notes": ["Through its 6 I, Y shares edges with 2 Y and 4 Ga. Through its 6 I, Ga shares edges with 4 Y and 2 Ga.", "The strongest bonds, judged by their lengths, form layers, and the shortest contact between those is I–I at 4.18 Å.", "The formation energy is relative to hcp Y (ferromagnetic in r²SCAN+rVV10, unlike the real metal; the moments lower that metal by about 40 meV per Y atom), α-Ga and solid I₂.", "The GaI₂ in the mixture lies 15 meV per atom below a measured form, which is in space group R3c (COD 1537330).", "No moments survive from a start with parallel spins.", "The band gap is indirect, from the zone-boundary point k = (0, 0, 0.5) to the zone-boundary point k = (1, 0, 0). The least direct gap lies at the zone-boundary point k = (0, 0, 0.5). Here k is in the reciprocal axes of the conventional cell."]}, "run_times": {"relaxation_and_ground_state": ["The learned potential PET-MAD, first guess at the structure, which DFT may not use (6 atoms): 13 s on 4 vCPUs (Intel Xeon).", "Our DFT code, r²SCAN+rVV10 single point, 2 runs (6 atoms): 6 s (24 k-points) and 15 s (45 k-points, spin-polarised) on 4 vCPUs (Intel Xeon).", "Our DFT code, r²SCAN+rVV10 relaxation (6 atoms, 45 k-points, 7 steps): 18 s on 4 vCPUs (Intel Xeon).", "Our DFT code, r²SCAN+rVV10 relaxation (6 atoms, 200 k-points, 3 steps): 12 s on 16 vCPUs (Intel Xeon).", "Our DFT code, r²SCAN+rVV10 single point with band energies, 2 runs (6 atoms, 45 k-points): 21 s (bands at 93 k-points) and 22 s (bands at 22 k-points) on 4 vCPUs (Intel Xeon).", "Our DFT code, r²SCAN+rVV10+SOC single point with band energies (6 atoms, 24 k-points, bands at 11 k-points): 3 s on 16 vCPUs (AMD EPYC).", "Together these used 10 vCPU-minutes."]}}